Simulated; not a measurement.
{"formula": "FrK2CoO2", "space_group": "I4/mmm", "property": "relaxed structure and formation energy", "method": {"name": "r²SCAN", "program": "dft", "known_error": "On oxides and halides in our tests, it missed measured formation enthalpies by 0.07 eV per atom and volumes by 1% on average."}, "notes": ["DFT took every step of the relaxation. No distortion of lower symmetry was looked for, except any that an order of spins or orbitals brings, so the crystal may be unstable against one.", "The values with spin–orbit coupling rest on a further run, with no atom moved and the spins started along c. All the others leave it out.", "The hull is built from a list of measured and predicted phases of these elements, in the same method. Most of those were relaxed by a learned potential and then loosely by DFT, which in a few left the potential's cell as it was.", "Our list of phases has no other structure of this formula, so none was compared.", "Nearly all the compounds of Fr from which the hull is built are copies of like elements' compounds, so a missing competing phase is likelier than usual.", "Francium has no stable isotope, so this crystal is radioactive.", "Its gap is called direct or indirect in the zone of the magnetic cell, which is twice as large as the crystal's primitive cell and folds its bands.", "r²SCAN can choose the wrong magnetic order, or give one to a crystal that really has none."], "caution": "Some of these results are doubtful; see the notes after them.", "structure": {"cell": {"a": 5.252, "c": 9.967}, "sites": [["Fr", "2a", 0, 0, 0], ["K", "4d", 0, 0.5, 0.25], ["Co", "2b", 0, 0, 0.5], ["O", "4e", 0, 0, 0.3249]], "relaxed_in": "r²SCAN", "before_relaxation": {"source": "a guess, made by putting other elements into another crystal's structure, with its cell estimated from like compounds, by learned potentials and a fit to DFT's volumes", "space_group": "I4/mmm", "cell": {"a": 5.375, "c": 10.01}, "sites": [["Fr", "2a", 0, 0, 0], ["K", "4d", 0, 0.5, 0.25], ["Co", "2b", 0, 0, 0.5], ["O", "4e", 0, 0, 0.3241]]}}, "values": {"formation_energy_eV_per_atom": -1.191, "energy_above_hull_meV_per_atom": 0, "band_gap_eV": 1.16, "gap_is_direct": true, "least_direct_gap_eV": 1.16, "density_g_per_cm3": 4.74, "volume_Å3_per_atom": 22.91, "magnetic_order": "antiferromagnetic", "kind_of_order_is_decided_in_this_method": true, "net_moment_μB_per_formula_unit": 0.0, "formation_energy_with_spin_orbit_eV_per_atom": -1.192, "band_gap_with_spin_orbit_eV": 1.14, "dimensions_of_bonding": 3, "is_polar": false, "nearest_neighbours_Å": {"Co–O": 1.74, "K–O": 2.73, "Fr–O": 3.24}, "neighbours": {"Fr": "2 O at 3.24 Å (180° apart) [8 more O at 4.10 Å]", "K": "4 O at 2.73 Å [KO₄, with angles of 94 and 148°]", "Co": "2 O at 1.74 Å (180° apart)", "O": "1 Co at 1.74 Å, 4 K at 2.73 Å and 1 Fr at 3.24 Å [OCoK₄Fr octahedron, angles 74 to 106°]"}, "shortest_distances_of_other_pairs_Å": {"Fr–K": 3.62, "K–Co": 3.62, "Fr–Co": 3.71, "K–K": 3.71}, "lowest_mixture_of_other_formulas": [{"formula": "K3CoO2", "space_group": "Pnma", "share_of_atoms": 0.667, "formation_energy_eV_per_atom": -1.213, "structure_is_from": "the Materials Project"}, {"formula": "Fr3CoO2", "space_group": "Pnma", "share_of_atoms": 0.333, "formation_energy_eV_per_atom": -1.072, "structure_is_by_analogy": true}], "energy_above_that_mixture_meV_per_atom": -25}, "notes_on_the_results": {"notes": ["The formation energy is relative to bcc Fr (a calculated form, as the solid has never been made), bcc K, ferromagnetic fcc Co (lower in r²SCAN than its usual form) and O₂ molecules.", "The relaxed crystal is itself among the listed phases, one built by analogy with a form of CsK₂CoO₂.", "In rougher runs, whose k-points may differ, another magnetic order lies only 0.2 meV per Co above the one that is given, and has a gap in r²SCAN that is about 0.3 eV wider.", "Without a U, the gap in r²SCAN of a compound with moments on an open d shell can be several times too narrow."]}, "run_times": {"relaxation_and_ground_state": ["r²SCAN single point, 11 runs: from 2 s (6 atoms, 75 k-points, light settings) to 32 s (6 atoms, 288 k-points, spin-polarised) on 4 vCPUs, summing to 1.9 min.", "r²SCAN single point (12 atoms, 144 k-points, spin-polarised): 47 s on 16 vCPUs (Intel Xeon).", "r²SCAN relaxation (6 atoms, 75 k-points, spin-polarised, 6 steps): 45 s on 4 vCPUs (Intel Xeon).", "r²SCAN single point with band energies, 2 runs (12 atoms, 144 k-points, spin-polarised): 17 s (bands at 40 k-points) and 21 s (bands at 89 k-points) on 16 vCPUs (AMD EPYC).", "r²SCAN single point with band energies (12 atoms, 24 k-points, bands at 11 k-points, spin-polarised): 33 s on 4 vCPUs (Intel Xeon).", "r²SCAN+SOC single point with band energies (12 atoms, 24 k-points, bands at 11 k-points): 44 s on 16 vCPUs (AMD EPYC).", "Together these used 47 vCPU-minutes."]}}